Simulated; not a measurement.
{"formula": "Na2LiBe2H7", "space_group": "P-42_1m", "property": "band gap under pressure", "method": {"name": "r²SCAN, from cells of slightly less and more volume with the shape and atoms relaxed, at 0 K", "program": "dft", "known_error": "In our tests of r²SCAN on nine mostly stiff crystals without moments, the gap's dE/d ln V was on average 1.0 eV from the measured one and its dE/dP 7 meV per GPa, though a soft crystal's error per GPa can be many times that."}, "notes": ["The remaining notes are on the crystal's structure and ground state.", "The gap in r²SCAN is typically 20 to 30% too narrow, by our tests."], "caution": "Some of these results are doubtful; see the notes after them.", "values": {"gap_slope_with_pressure_meV_per_GPa": 9.3, "gap_slope_with_log_volume_eV": -0.26, "least_direct_gap_slope_with_log_volume_eV": -1.68, "hydrostatic_bulk_modulus_GPa": 27.7}, "structure": {"cell": {"a": 7.209, "c": 4.667}, "sites": [["Na", "4e", 0.1648, 0.6648, 0.4885], ["Li", "2a", 0, 0, 0], ["Be", "4e", 0.3661, 0.8661, 0.0675], ["H", "2c", 0, 0.5, 0.8229], ["H", "4e", 0.3578, 0.8578, 0.7649], ["H", "8f", 0.0742, 0.1999, 0.7898]], "relaxed_in": "r²SCAN", "starting_structure": "a guess, made by putting other elements into another crystal's structure, and relaxing or resizing it with learned potentials"}, "ground_state": {"method": "r²SCAN", "program": "dft", "energy_above_hull_meV_per_atom": 0, "band_gap_eV": 5.3, "magnetic_order": "none"}, "notes_on_the_results": {"notes": ["With 2% less and more volume (steps of 0.02 in ln V), and the shape and atoms relaxed, the pressure changes by +0.58 and −0.53 GPa, which is a bulk modulus of 27.7 GPa. Each 1% of volume changes a by 0.32% and c by 0.35%.", "The r²SCAN gap changes by +6 meV when squeezed and by −5 meV when stretched, so dE/d ln V is −0.26 eV and dE/dP is 9.3 meV per GPa.", "The least direct gap changes by +33 meV when squeezed and by −34 meV when stretched, so its dE/d ln V is −1.68 eV and its dE/dP is 60.7 meV per GPa.", "A slope of under 1 eV in the volume is within the method's error, so even its sign is unsure."]}, "run_times": {"this_property": ["r²SCAN relaxation in a fixed cell, 5 runs (24 atoms, 160 k-points): from 8 s (3 steps) to 15 s (4 steps) on 16 vCPUs (Intel Xeon), summing to 55 s.", "r²SCAN single point with band energies, 3 runs (24 atoms, 48 k-points, bands at 35 k-points): 6 to 13 s each on 16 vCPUs (Intel Xeon), summing to 28 s.", "Together these used 22 vCPU-minutes."]}}